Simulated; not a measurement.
{"formula": "C20H28CoN4O12", "space_group": "P-1", "property": "Bader charges", "method": {"name": "r²SCAN+rVV10, with Bader's analysis of the density", "program": "our DFT code", "known_error": "In our tests on over 100 crystals, our DFT code's and VASP's mean charges of an element differed by 0.01 e in the median, and by about 0.3 e at most, in perchlorates, where our DFT code's match a calculation with all the electrons."}, "notes": ["Sites are numbered by element in the order of the structure's list, and are given only where an element's atoms differ by 0.05 e or more.", "A Bader charge is not an oxidation state: in a salt it's usually smaller, and in an alloy it also counts how the atoms share the space.", "Our own script averages the atoms' charges, and gives any maximum of the density on a bond between two like atoms of a non-metal or metalloid to those atoms.", "The remaining notes are on the crystal's structure and ground state.", "Without a U, the gap in r²SCAN+rVV10 of a compound with moments on an open d shell can be several times too narrow.", "r²SCAN+rVV10 can choose the wrong magnetic order, or give one to a crystal that really has none."], "caution": "The crystal's structure or ground state is in some doubt; see the notes after the results.", "structure": {"cell": {"a": 6.444, "b": 9.716, "c": 10.386, "alpha": 104.73, "beta": 101.72, "gamma": 109.04}, "sites": [["N", "2i", 0.0122, 0.7793, 0.922], ["N", "2i", 0.0977, 0.7827, 0.2999], ["H", "2i", 0.0702, 0.8815, 0.3277], ["H", "2i", 0.197, 0.0948, 0.2712], ["H", "2i", 0.256, 0.7863, 0.3463], ["H", "2i", 0.2518, 0.1879, 0.8909], ["H", "2i", 0.3126, 0.4039, 0.5213], ["H", "2i", 0.2719, 0.0286, 0.8351], ["H", "2i", 0.2968, 0.1599, 0.5316], ["H", "2i", 0.3325, 0.5977, 0.2536], ["H", "2i", 0.3393, 0.3369, 0.1734], ["H", "2i", 0.3663, 0.8733, 0.0138], ["H", "2i", 0.3784, 0.0799, 0.6319], ["H", "2i", 0.4032, 0.6196, 0.9486], ["H", "2i", 0.405, 0.6853, 0.6258], ["H", "2i", 0.4129, 0.0768, 0.2288], ["Co", "1a", 0, 0, 0], ["C", "2i", 0.041, 0.4916, 0.8373], ["C", "2i", 0.0519, 0.658, 0.5592], ["C", "2i", 0.0745, 0.3429, 0.7971], ["C", "2i", 0.1062, 0.8265, 0.6251], ["C", "2i", 0.1718, 0.4968, 0.1961], ["C", "2i", 0.1775, 0.3513, 0.1508], ["C", "2i", 0.1765, 0.4468, 0.5123], ["C", "2i", 0.2158, 0.7667, 0.9549], ["C", "2i", 0.228, 0.6036, 0.5709], ["C", "2i", 0.2373, 0.6263, 0.9165], ["O", "2i", 0.0533, 0.1257, 0.3939], ["O", "2i", 0.2491, 0.095, 0.9156], ["O", "2i", 0.2631, 0.3423, 0.8549], ["O", "2i", 0.2561, 0.0707, 0.1924], ["O", "2i", 0.3129, 0.9161, 0.7004], ["O", "2i", 0.4339, 0.161, 0.5931]], "relaxed_in": "r²SCAN+rVV10", "starting_structure": "a measured one from the Crystallography Open Database"}, "values": {"mean_charges_e": {"N": -1.33, "H": 0.38, "Co": 1.45, "C": 0.42, "O": -1.27}, "charges_of_unlike_sites_e": {"H1": 0.46, "H2": 0.63, "H3": 0.52, "H4": 0.64, "H5": 0.07, "H6": 0.63, "H7": 0.63, "H8": 0.13, "H9": 0.09, "H10": 0.1, "H11": 0.61, "H12": 0.13, "H13": 0.07, "H14": 0.65, "C1": -0.03, "C2": -0.02, "C3": 1.56, "C4": 1.71, "C5": -0.02, "C6": 0.53, "C7": -0.03, "C8": 0.53, "C9": -0.02, "C10": -0.01}, "mean_basin_volumes_Å3": {"N": 14.4, "H": 3.7, "Co": 9.1, "C": 9.4, "O": 17.1}}, "ground_state": {"method": "r²SCAN+rVV10", "program": "our DFT code", "energy_above_hull_meV_per_atom": 133, "magnetic_order": "ferromagnetic", "kind_of_order_is_decided_in_this_method": false}, "notes_on_the_results": {"notes": ["The remaining notes are on the crystal's structure and ground state.", "Its volume ends 7% smaller than in the measured structure from which it began. The calculation leaves out thermal and zero-point expansion.", "The magnetic order is undecided, since the lowest states are too close to rank with confidence."]}, "run_times": {"this_property": ["Our DFT code, r²SCAN+rVV10 single point with Bader charges (65 atoms, 96 k-points, spin-polarised): 2.9 min on 16 vCPUs (AMD EPYC)."]}}